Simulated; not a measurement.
{"film": "amorphous InGaZnO₄", "defect": "one F in place of an O", "series": "F atoms in place of O in amorphous InGaZnO₄, from site to site", "method": "Plane-wave PAW DFT in our DFT code, at the one k-point (¼, ¼, ¼) and at the film's own fixed lattice. r²SCAN found the structures, with the middle of a smooth cutoff at 330 eV in the searches and then at 540 eV. HSE06, DD-PBE0 and HISS are single points at those structures, at 510 eV. DD-PBE0 has 1/ε∞ = 0.276 of exact exchange, by the film's calculated ε∞, and HISS is a double range-separated hybrid. An even number of electrons was relaxed without spin, and then tested for a lower magnetic state in r²SCAN, but not in the hybrids. \"HSE06, relaxed\" is no single point, but has each structure converged again in HSE06. At each charge DFT relaxed starting structures about the site. Where a first round of those gave a form of the wanted sort, with an even number of electrons, a learned potential proposed more. The lowest form of that sort was taken, which needn't be the lowest in the cell. Where hops were searched, it then settled, step by step, into any lower minimum that it reaches with its charge kept, either over less than 0.2 eV or, if that minimum is no hop away, by a way no higher than its lowest hop. The film wasn't annealed about it. At +1 it's the ion F⁻ at the chosen O's site, or within 2.5 Å of it. At −1, r²SCAN searched for a form that traps two further electrons on metals, of which one lies within 4.2 Å of that site or of the ion. Where there is none, or the level (+1/−1) lies over the conduction edge, it's a shallow donor as far as this search shows, and any such trap is at most metastable. Its starts had the ion at or beside its site, so that form and level are for an ion that has had no time to diffuse away. Parting into a neutral vacancy and a distant ion is often lower, and is estimated apart, where both were calculated. That adds the vacancy's formation energy to that of the added ion that is its cell's lowest in r²SCAN, with no interaction or barrier. Charge 0 wasn't searched, since all three traps of one electron that we tested gave it to the band in a larger cell. A formation energy has the Fermi level at the same method's conduction edge, counts F from ½F₂ and O from ½O₂ at rest, and has Kumagai and Oba's correction for a charge's images. A level (q/q′) is the Fermi level at which those charges' lowest forms tie. Unless they say otherwise, levels are counted from the same method's conduction edge in the perfect cell, with its atoms at rest, so a positive one is in the band. The valence edge is that cell's highest filled level, and a level under it means that the holes would rather be in the band. Two charges' forms may lie at different places, and what is calculated from both then includes the energy of that move. The edges are from a 2×2×2 mesh through Γ. Electrons that spread over more than a quarter of the atoms are the band's, and give no value. Atoms' charges and spins, lengths and harmonic wavenumbers are r²SCAN's, the last with all but the defect's own atoms held. A free energy adds the ideal gases, those atoms' modes and an O₂'s spin states, less the chosen O's three modes for each O of the film that those atoms include or replace, and no other change in the film's vibrations or edges. To see whether the glass itself had relaxed, each of r²SCAN's forms was undone and relaxed, which can miss a gain. A form one hop away wasn't, and may include one. It's the end of a hop that was recorded, and others may end lower. In, Ga and Zn count as bonded to O, F or N within 2.65, 2.35 and 2.5 Å, and to Cl within 0.35 more. Two anions are bonded within 2.1 Å, or 2.3 with Cl. A metal's count of O leaves out an added O₂. Its bond to O is broken or made if it passes that length by 0.15 Å on both sides. Coordinates are in Å from the middle of the defect's anions, or from the O that has most of a lone hole, as are a form's distances to the chosen site and to other forms. The film's change leaves out any atom that is added or taken out, with its bonds.", "film's_making": "The film is modelled by 8 cubic, periodic and stoichiometric cells of 168 atoms, with no surface and no hydrogen of their own. A learned potential cooled each from a melt, at 10 K/ps from 1,900 to 700 K, at no pressure. r²SCAN relaxed the cells to zero pressure, though a cube keeps a shear stress of about 1 GPa, and aged them: it put a vacancy (neutral, and +2) or a proton at each O, or a hydride beside each metal atom, relaxed, undid that and relaxed again, and kept any form that was over 0.04 eV lower with no O–O or metal–metal bond. A wider search can still find lower ones. A sputtered or ALD film isn't made so, and its structure may differ.", "known_errors": "At 30 sites of ten such defects in three compositions, r²SCAN's search was repeated with up to twice the starts and other random shakes. Of their 55 forms, 51 kept their energy within 0.05 eV. The other four differed by 0.3 to 0.5 eV (20 to 35% of r²SCAN's mean gap), two each way, so a search can miss a lower form. The two that fell were among the five traps beside F or Cl, so the level (+1/−1) may well be too high, there by 0.15 eV. In cells four times as large, relaxed again in r²SCAN at the lower cutoff and with no new search, 55 formation energies moved by 0.13 eV, and 39 levels by 0.12 (root mean squares; both about 9% of that gap). Those of charged added O, of two holes and of two trapped electrons moved by up to 0.5. At the same structures, 16 r²SCAN levels differed in VASP by 0.04 eV, and 47 formation energies by 0.08 (root mean squares; 3 and 6% of that gap). From each method's conduction edge, 27 two-electron levels of added O, and of N, F or Cl in an O's place, lay on average 0.60 eV higher in r²SCAN than in the RPA with G₀W₀'s edge, and 0.42 higher in HSE06 (20 and 14% of G₀W₀'s gap). DD-PBE0's and HISS's differed from the RPA's by 2 and 4% of it (root mean squares).", "lab_check": "No energy or level of this defect in an amorphous film was compared with a measurement, so those and their trends with composition are unchecked. In crystals, the enthalpies of making ZnF₂ and GaF₃ from their metals' oxides and F₂, with O₂ given off, were compared with measured ones, at 298 K and with r²SCAN's harmonic modes. HSE06's were 2.5% off (0.05 eV for each F; a root mean square), within our bar of 0.2 eV, r²SCAN's and DD-PBE0's 3%, and HISS's 6%. In crystalline In₂O₃ and ZnO, r²SCAN's search found no form that traps further electrons. That agrees with measured films of In₂O₃ and (Mg,Zn)O, in which F is a shallow donor, though most of their F gives no carrier. HSE06's gap of amorphous InGaZnO₄ is 21% under measured ones, and DD-PBE0's and HISS's are 8 to 9% over.", "cell": {"atoms": "In24 Ga24 Zn24 O96", "side_Å": 12.75, "film's_density_g/cm³": 5.84}, "site": "cell 6, site 73 (In3Ga), an O that was chosen at random, apart from its cell's others", "that_O_in_the_perfect_film": {"its_metals_(and_how_many_O_each_has)": "Ga at 1.91 Å (5 O), In at 2.14 Å (6 O), In at 2.26 Å (6 O), In at 2.33 Å (6 O)", "Bader_charge_e": -1.31, "electron's_potential_energy_over_the_mean_at_O_eV": 0.09, "atoms_within_3.5_Å_of_it_xyz": "O 0.00 0.00 0.00; Ga -1.73 -0.08 0.82; In 1.70 -1.30 0.06; In -0.58 -0.57 -2.11; In 0.01 2.28 -0.47; O -1.96 1.74 0.25; O -2.46 -0.58 -0.98; O -0.19 1.42 -2.41; O 1.29 -1.58 -2.07; O -1.25 -0.81 2.53; O 2.89 0.49 0.55; O 1.77 -1.37 2.18; O 0.60 -3.19 0.29"}, "cell's_gap_eV": {"r²SCAN": 1.39, "HSE06": 2.47, "DD-PBE0": 3.43, "HISS": 3.43, "HSE06, relaxed": 2.52}, "calculated_static_permittivity_in_the_correction": 13.1, "charges": [{"charge": "+1", "starting_structures": "22", "it_is": "a fluoride ion", "its_anions": [{"atom": "F", "its_metals_(and_how_many_O_each_has)": "Ga at 2.00 Å (4 O), In at 2.22 Å (5 O), In at 2.41 Å (5 O)", "Bader_charge_e": -0.81}], "from_the_chosen_site_Å": 0.2, "film's_change": {"furthest_move": "In by 0.24 Å"}, "atoms_within_3.5_Å_xyz": "F 0.00 0.00 0.00; Ga -1.85 0.05 0.75; In 1.82 -1.27 -0.07; In -0.61 -0.44 -2.29; O -1.88 1.85 0.17; O -2.39 -0.45 -1.05; In -0.05 2.67 -0.61; O -1.29 -0.68 2.39; O 1.26 -1.39 -2.14; O -0.18 1.56 -2.42; O 2.83 0.62 0.37; O 1.76 -1.23 2.03; O 0.60 -3.05 0.16; Ga 0.21 -1.59 2.98", "its_own_atoms'_wavenumbers_cm⁻¹": [407, 256, 198], "formation_energy_eV": {"r²SCAN": -1.1, "HSE06": -0.89, "DD-PBE0": -0.51, "HISS": -0.56, "HSE06, relaxed": -0.87}, "of_which_the_images'_correction_in_r²SCAN_eV": 0.11, "to_add_for_a_free_energy_eV": {"against": "1 bar of F₂ and 0.2 bar of O₂", "100 °C": -0.06, "250 °C": -0.09, "400 °C": -0.12}}, {"charge": "−1", "starting_structures": "47, of which 34 shared their charge with a band, or had no bond to hold it", "it_is": "a fluoride ion, with two electrons trapped near it", "its_anions": [{"atom": "F", "its_metals_(and_how_many_O_each_has)": "Ga at 2.14 Å (3 O), In at 2.17 Å (5 O), In at 2.46 Å (5 O), In at 2.52 Å (5 O)", "Bader_charge_e": -0.81}], "trapped_electrons": {"of_the_highest_filled_level": "Ga with 3 O has 18% (and gains 0.64 e), Ga with 3 O has 15% (and gains 0.53 e)", "closest_of_those_metals": "Ga–Ga at 2.56 Å, against 3.32 in the perfect film"}, "from_the_chosen_site_Å": 0.08, "film's_change": {"furthest_move": "O by 1.81 Å", "move_over_0.5_Å": "2 O and 1 Zn", "bonds_broken": "2 Ga–O and 1 Zn–O", "bonds_made": "2 Zn–O"}, "atoms_within_3.5_Å_xyz": "F 0.00 0.00 0.00; Ga -2.00 -0.40 0.65; In 1.72 -1.31 0.02; In -0.67 -0.39 -2.33; In -0.07 2.47 -0.48; O -1.94 1.61 0.24; O 0.27 1.49 -2.32; O 1.19 -1.47 -2.06; O 2.78 0.54 0.53; O -1.35 -0.84 2.42; O 1.71 -1.32 2.13; O 0.55 -3.13 0.28", "its_own_atoms'_wavenumbers_cm⁻¹": [387, 228, 180], "trapped_electrons'_Kohn–Sham_level_from_the_conduction_edge_eV": {"r²SCAN": -0.75, "HSE06": -1.46, "DD-PBE0": -2.34, "HISS": -2.11, "HSE06, relaxed": -1.48}, "formation_energy_eV": {"r²SCAN": 1.43, "HSE06": 1.36, "DD-PBE0": 1.0, "HISS": 1.27, "HSE06, relaxed": 1.33}, "of_which_the_images'_correction_in_r²SCAN_eV": 0.07, "to_add_for_a_free_energy_eV": {"against": "1 bar of F₂ and 0.2 bar of O₂", "100 °C": -0.07}}], "between_the_charges'_forms_in_r²SCAN_Å": {"+1 and −1": 0.1}, "levels_from_the_conduction_edge_eV": {"(+1/−1)": {"r²SCAN": 1.26, "HSE06": 1.13, "DD-PBE0": 0.75, "HISS": 0.92, "HSE06, relaxed": 1.1}}, "stablest_of_these_charges_at_the_conduction_edge,_before_any_hop": {"r²SCAN": "+1", "HSE06": "+1", "DD-PBE0": "+1", "HISS": "+1", "HSE06, relaxed": "+1"}, "those_methods_agree_on_it": true, "formation_energy_of_this_site's_bare_vacancy,_before_any_settling_elsewhere,_by_charge_eV": {"+2": {"r²SCAN": 3.76, "HSE06": 3.94, "DD-PBE0": 4.8, "HISS": 5.05, "HSE06, relaxed": 3.97}, "0": {"r²SCAN": 4.3, "HSE06": 4.13, "DD-PBE0": 4.23, "HISS": 4.69, "HSE06, relaxed": 4.11}}, "energy_of_filling_it_from_½F₂,_with_electrons_at_the_conduction_edge_eV": {"from charge 0 to +1": {"r²SCAN": -5.4, "HSE06": -5.02, "DD-PBE0": -4.73, "HISS": -5.25, "HSE06, relaxed": -4.98}, "from charge +2 to +1": {"r²SCAN": -4.86, "HSE06": -4.83, "DD-PBE0": -5.31, "HISS": -5.61, "HSE06, relaxed": -4.85}}, "if_it_parts_into_that_vacancy_and_a_distant_ion": {"added_ions_compared_in_this_cell": 4, "formation_energy_of_the_lowest_at_−1_eV": {"r²SCAN": -3.01, "HSE06": -2.96, "DD-PBE0": -3.42, "HISS": -3.65, "HSE06, relaxed": -3.0}, "its_sum_with_the_neutral_vacancy's_eV": {"r²SCAN": 1.29, "HSE06": 1.17, "DD-PBE0": 0.8, "HISS": 1.04, "HSE06, relaxed": 1.12}, "that_sum_over_the_searched_form_at_−1_eV": {"r²SCAN": -0.13, "HSE06": -0.2, "DD-PBE0": -0.19, "HISS": -0.23, "HSE06, relaxed": -0.22}, "level_(+1/−1)_with_that_sum,_from_the_conduction_edge_eV": {"r²SCAN": 1.2, "HSE06": 1.03, "DD-PBE0": 0.65, "HISS": 0.8, "HSE06, relaxed": 0.99}, "note": "The bare vacancy is shallow in r²SCAN, so the band may take its electrons."}, "notes": ["In r²SCAN, HSE06, DD-PBE0, HISS and relaxed HSE06 it's a shallow donor here, unless the ion can leave its site behind, and this form at −1 is at most metastable."], "note_on_the_runs": "A run of rough relaxations has up to four, with the time of all and the steps of the longest.", "run_times": ["rough r²SCAN relaxations of a search, in our DFT code, 24 runs (168 atoms): 53 to 1,806 s each on 4 vCPUs (AMD EPYC, Intel Xeon).", "relaxations with a learned potential, and not DFT (168 atoms): 7 s on one shared H100.", "r²SCAN relaxation and single point, in our DFT code, 2 runs (168 atoms): 465 to 538 s each on 8 vCPUs (Intel Xeon).", "single points in HSE06, DD-PBE0, HISS, with the search for lower states, in our DFT code, 2 runs (168 atoms): 41 to 43 s each on one H100.", "HSE06 relaxation and single point, in our DFT code, 2 runs (168 atoms): 22 to 24 s each on one H100.", "r²SCAN force constants by finite differences, in our DFT code, 3 runs (168 atoms): 236 to 378 s each on 8 vCPUs (AMD EPYC, Intel Xeon).", "the molecule F₂ in each method, with its modes, in our DFT code (2 atoms): 120 s on 8 vCPUs (AMD EPYC).", "the molecule O₂ in each method, in our DFT code (2 atoms): 231 s on 8 vCPUs (AMD EPYC).", "r²SCAN relaxation and single point, in our DFT code (168 atoms): 17 s on one H100.", "single points in HSE06, DD-PBE0, HISS, with the search for lower states, in our DFT code (168 atoms): 39 s on one H200.", "HSE06 relaxation and single point, in our DFT code (168 atoms): 20 s on one H200.", "single points in r²SCAN, HSE06, DD-PBE0, HISS, with the search for lower states, in our DFT code (168 atoms): 146 s on one H100.", "single points in HSE06, with the search for lower states, in our DFT code (168 atoms): 40 s on one H100."]}